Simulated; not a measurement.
{"formula": "SrAuAl", "space_group": "P2_13", "property": "phonon-limited electrical resistivity", "method": {"name": "Harmonic phonons and their coupling to the electrons by linear response in r²SCAN, without spin–orbit coupling, and then the Boltzmann equation, whose result our own script scales to the converged plasma energy", "program": "dft", "known_error": "In our tests it gave 0.35 to 1.6 times the measured resistivities of 37 compounds, and typically 0.85 times."}, "notes": ["The mesh of phonons stands for a supercell 12 Å wide. The electrons' smearing of 0.4 eV, with which the phonons were calculated, can hide a weak charge-density wave. For the sums over the Fermi surface, the phonons and their coupling were interpolated onto a much denser mesh.", "The wire is a square one along an edge of the cubic cell, whose walls scatter every electron diffusely. Wires in other directions may differ: in our two tests on cubic metals, they gave up to 7% more in NiAl, and about twice as much in ReO₃.", "Spin–orbit coupling is left out, which may matter with Au.", "In our tests on 20 superconductors, λ in r²SCAN was typically 1.5 times the value inferred from experiment."], "caution": "Some of these results are doubtful; see the notes after them.", "values": {"resistivity_300K_microohm_cm": 32, "resistivity_rise_300K_percent_per_K": 0.35, "resistivity_77K_microohm_cm": 6.2, "resistivity_of_8nm_wire_along_best_of_three_axes_300K_microohm_cm": 91, "current_weighted_mean_free_path_300K_nm": 15, "drude_lifetime_300K_fs": 23, "electronic_thermal_conductivity_by_wiedemann_franz_300K_W_per_m_K": 23, "plasma_energy_eV": 2.6, "root_mean_square_fermi_speed_1e6_m_per_s": 0.55, "states_of_both_spins_at_fermi_level_per_eV_per_atom": 0.22, "electron_phonon_coupling_lambda": 0.18, "transport_electron_phonon_coupling": 0.18, "phonon_energy_below_which_half_of_the_transport_coupling_lies_meV": 10, "phonon_energy_below_which_half_of_the_resistivity_at_77K_lies_meV": 7.1}, "structure": {"cell": {"a": 6.829}, "sites": [["Sr", "4a", 0.1062, 0.1062, 0.1062], ["Au", "4a", 0.8291, 0.8291, 0.8291], ["Al", "4a", 0.4098, 0.4098, 0.4098]], "relaxed_in": "r²SCAN", "starting_structure": "a calculated one from the Alexandria database"}, "ground_state": {"method": "r²SCAN", "program": "dft", "energy_above_hull_meV_per_atom": 0, "magnetic_order": "none"}, "notes_on_the_results": {"notes": ["A separate calculation in PBEsol, with spin–orbit coupling, gave 49 μΩ cm at 300 K, so either value may be well off.", "The density of states is averaged over much less than 0.1 eV, and a mean over that range differs from it.", "In μΩ cm, the resistivity is 1207 times the transport coupling, λ_tr, over the square of the plasma energy in eV, times 0.97 for how fully 300 K excites the phonons, and times 1.02 for the rest: the current favours the states that scatter least, and the bands change within kT of the Fermi level. The rise with temperature and the value at 77 K are by Ziman's formula, which at 77 K lay 10 to 80% above the full Boltzmann equation in our tests.", "The mean free path isn't scaled to the converged plasma energy, and its convergence with the mesh for the Fermi surface wasn't checked. With an eighth of the points on the mesh for the Fermi surface, the resistivity comes out within 1%, and the wire's differs by under 1%. The full mesh's density of states is within 3% of the converged one. The phonons' own mesh wasn't refined. At q = (0.5, 0, 0) and q = (0.5, 0.5, 0.5) in the reciprocal axes of the cell that is given, where a distortion would double the primitive cell, the phonons are merely interpolated, so an instability there could be missed."]}, "run_times": {"this_property": ["r²SCAN single point, 2 runs (12 atoms): 10 s (32 k-points) and 23 s (250 k-points) on 4 vCPUs (Intel Xeon).", "r²SCAN relaxation (12 atoms, 128 k-points, 4 steps): 12 s on 16 vCPUs (Intel Xeon).", "r²SCAN DFPT electron–phonon coupling with its ground state, Boltzmann resistivity and Eliashberg equations (12 atoms, 108 k-points, 4-point q-mesh, 2,048-point fine k- and q-mesh): 35 min on 60 vCPUs (Intel Xeon).", "Together these used 35 vCPU-hours."]}}